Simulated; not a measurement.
{"formula": "C22H27Cl2NPb", "space_group": "C2", "property": "band gap", "method": {"name": "HSE06, without phonons or spin–orbit coupling, but for the values that name the coupling", "program": "dft", "known_error": "In our tests on crystals of molecules or rare-gas atoms, HSE06's gap was 2 to 4.6 eV narrower than our G₀W₀'s and 3.8 narrower than one measured band gap, though 0.3 above one edge of absorption."}, "notes": ["HSE06's band edges were sought on its k-mesh, at points where the ground state's bands lie at or near their edges, and where its own levels pointed to a narrower gap. So a place that symmetry doesn't fix is usually taken from those bands, and is only rough.", "The change that spin–orbit coupling makes to the gap is from HSE06 made self-consistent with it.", "In our tests on five halides of Tl or Pb, HSE06's gap with the coupling was 0.4 to 1.0 eV narrower than the measured one.", "Coordinates of k are in the reciprocal axes of the conventional cell."], "values": {"band_gap_eV": 5.17, "gap_type": "indirect", "valence_top_at": "near k = (0.09, 0, 0.22)", "conduction_bottom_at": "zone-boundary point k = (1, 0, 0)", "least_direct_gap_eV": 5.22, "least_direct_gap_at": "zone-boundary point k = (1, 0, 0)", "band_gap_with_spin_orbit_eV": 5.13, "least_direct_gap_with_spin_orbit_eV": 5.19}, "structure": {"cell": {"a": 14.528, "b": 9.571, "c": 10.268, "beta": 132.03}, "sites": [["N", "2a", 0, 0.0035, 0], ["H", "2b", 0, 0.0463, 0.5], ["H", "4c", -0.0007, 0.157, 0.1469], ["H", "4c", 0.0363, 0.4642, 0.8461], ["H", "4c", 0.0427, 0.8496, 0.901], ["H", "4c", 0.1136, 0.0229, 0.2728], ["H", "4c", 0.1336, 0.1573, 0.1725], ["H", "4c", 0.1235, 0.5422, 0.1411], ["H", "4c", 0.1383, 0.8481, 0.1342], ["H", "4c", 0.1399, 0.2742, 0.8212], ["H", "4c", 0.1575, 0.4336, 0.5206], ["H", "4c", 0.1619, 0.1774, 0.5305], ["H", "4c", 0.1588, 0.9814, 0.0331], ["H", "4c", 0.1702, 0.6647, 0.9125], ["H", "4c", 0.1916, 0.9274, 0.5939], ["Pb", "2b", 0, 0.6836, 0.5], ["C", "2b", 0, 0.1595, 0.5], ["C", "2b", 0, 0.4507, 0.5], ["C", "4c", 0.0666, 0.0922, 0.1601], ["C", "4c", 0.0892, 0.3778, 0.5137], ["C", "4c", 0.0901, 0.2322, 0.5158], ["C", "4c", 0.0921, 0.9136, 0.0184], ["C", "4c", 0.1193, 0.4154, 0.9633], ["C", "4c", 0.1674, 0.7904, 0.7357], ["C", "4c", 0.1679, 0.4593, 0.1281], ["C", "4c", 0.1774, 0.3087, 0.9493], ["C", "4c", 0.2157, 0.7463, 0.9002], ["C", "4c", 0.2262, 0.8959, 0.7214], ["Cl", "4c", 0.1097, 0.6932, 0.3632]], "relaxed_in": "r²SCAN+rVV10", "starting_structure": "a measured one from the Crystallography Open Database"}, "ground_state": {"method": "r²SCAN+rVV10", "program": "dft", "energy_above_hull_meV_per_atom": 192, "band_gap_eV": 4.34, "band_gap_with_spin_orbit_eV": 4.31, "magnetic_order": "none"}, "run_times": {"this_property": ["HSE06 single point with band energies, 2 runs (53 atoms): 31 s (2×2×2 k-mesh, bands at 2 k-points) and 37 s (12 k-points, bands at 4 k-points) on 16 vCPUs (Intel Xeon).", "HSE06+SOC single point with band energies (53 atoms, 2×2×2 k-mesh, bands at 2 k-points): 86 s on 32 vCPUs (AMD EPYC).", "Together these used 64 vCPU-minutes."]}}